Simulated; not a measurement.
{"formula": "Mn2P", "space_group": "P4/nmm", "property": "relaxed structure and formation energy", "method": {"name": "r²SCAN", "program": "dft", "known_error": "On magnetic metals in our tests, it missed measured formation enthalpies by 0.08 eV per atom and volumes by 2% on average. Its competing phases and elements may have used any of our builds. Put on one zero, their energies agreed within 0.13 meV per atom in nine of ten, but about one magnetic run in fifty ended in another state."}, "notes": ["The hull is built from a list of measured and predicted phases of these elements, in the same method. Most of those were relaxed by a learned potential and then loosely by DFT, which in a few left the potential's cell as it was.", "In our tests the cohesive energies of 22 transition metals missed by 0.4 eV per atom on average, and a compound carries its elements' errors in proportion.", "The states at the Fermi level are averaged over about 0.1 eV.", "A label such as Mn1 counts that element's sites, in the structure's order.", "The formation energy is relative to antiferromagnetic δ-Mn (lower in r²SCAN than its usual form) and black P (measured enthalpies usually start from red P or else from white P, which lies higher).", "r²SCAN can give a metal moments that are too large, or that the real one lacks, and can choose the wrong order.", "r²SCAN's large moments on Mn made several metals' volumes over 5% too large in our tests."], "structure": {"origin_choice": 2, "cell": {"a": 3.575, "c": 5.98}, "sites": [["Mn", "2a", 0.75, 0.25, 0], ["Mn", "2c", 0.25, 0.25, 0.3511], ["P", "2c", 0.25, 0.25, 0.7426]], "relaxed_in": "r²SCAN", "before_relaxation": {"source": "a guess, made by putting other elements into a known structure and scaling its cell", "space_group": "P4/nmm", "origin_choice": 2, "cell": {"a": 3.638, "c": 6.06}, "sites": [["Mn", "2a", 0.75, 0.25, 0], ["Mn", "2c", 0.25, 0.25, 0.33], ["P", "2c", 0.25, 0.25, 0.735]]}}, "values": {"formation_energy_eV_per_atom": -0.554, "energy_above_hull_meV_per_atom": 0, "cohesive_energy_eV_per_atom": 3.84, "band_gap_eV": 0.0, "states_at_fermi_level_per_eV_per_atom": 0.45, "unenhanced_sommerfeld_coefficient_mJ_per_K2_per_mol_of_atoms": 1.06, "density_g_per_cm3": 6.12, "volume_Å3_per_atom": 12.74, "magnetic_order": "antiferromagnetic", "kind_of_order_is_decided_in_this_method": true, "net_moment_μB_per_formula_unit": 0.0, "dimensions_of_bonding": 3, "is_polar": false, "nearest_neighbours_Å": {"Mn–P": 2.34}, "neighbours": {"Mn1": "4 P at 2.36 Å and 8 Mn (4 at 2.53 and 4 at 2.76 Å) [MnP₄ tetrahedron, angles 99 to 115°]", "Mn2": "5 P (1 at 2.34 and 4 at 2.59 Å) and 4 Mn at 2.76 Å", "P": "9 Mn (1 at 2.34, 4 at 2.36 and 4 at 2.59 Å)"}, "lowest_mixture_of_other_formulas": [{"formula": "Mn12P7", "space_group": "P-6", "share_of_atoms": 0.704, "formation_energy_eV_per_atom": -0.539, "structure_is_by_analogy": true}, {"formula": "Mn3P", "space_group": "P4_2/n", "share_of_atoms": 0.296, "formation_energy_eV_per_atom": -0.412, "structure_is_by_analogy": true}], "energy_above_that_mixture_meV_per_atom": -53}, "measured": ["Measured on Mn2P (P-62m): Sommerfeld coefficient 7.9 mJ/(K² mol of atoms) (by adiabatic calorimetry).", "Measured on Mn2P (P-62m): band gap 0 eV (a metal, no gap).", "Measured on Mn2P (phase not stated): density 6.32 g/cm³ (hexagonal).", "Measured on Mn2P (Fe2P type, P-62m): density 6.32 g/cm³.", "Measured on Mn2P (P-62m): density 6.333 g/cm³ (X-ray).", "Measured on Mn2P (P-62m): volume 12.26 Å³/atom (diffraction)."], "notes_on_the_results": {"notes": ["DFT reaches this structure both by itself and after a learned potential has taken the relaxation's first steps. No distortion of lower symmetry was looked for, except any that an order of spins or orbitals brings, so the crystal may be unstable against one.", "Through its 4 P, Mn1 shares edges with 8 Mn, and corners with 16 Mn (Mn–P–Mn 99 to 132°). Through its 5 P, Mn2 shares edges with 12 Mn, and corners with 16 Mn (Mn–P–Mn 131 to 155°).", "The Mn₃P in the mixture lies 21 meV per atom below a measured form, which is in space group I-4 (COD 1537683).", "Another structure of this formula, one built by analogy with a form of V₂P, in space group Pnma, lies 1 meV per atom above the crystal, which counts as a tie, and its volume is about 6% smaller.", "Another structure of this formula, a measured one (COD 1539073) in space group P-62m, lies 19 meV per atom above the crystal.", "The relaxed crystal is itself among the listed phases, one built by analogy."]}, "run_times": {"relaxation_and_ground_state": ["The learned potential PET-OMat, first guess at the structure, which DFT may not use (6 atoms): 9 s on 4 vCPUs (AMD EPYC).", "r²SCAN single point, 17 runs (spin-polarised): from 7 s (6 atoms, 128 k-points) to 40 s (12 atoms, 288 k-points, light settings) on 4 vCPUs (Intel Xeon), summing to 5.8 min.", "r²SCAN single point, 7 runs (12 atoms, spin-polarised): from 4 s to 16 s (both of those: 288 k-points, light settings) on 16 vCPUs, summing to 63 s.", "r²SCAN relaxation, 4 runs (6 atoms, spin-polarised): from 20 s (192 k-points, 7 steps) to 39 s (486 k-points, 7 steps) on 4 vCPUs (Intel Xeon), summing to 1.9 min.", "r²SCAN relaxation, 5 runs (spin-polarised): from 6 s (6 atoms, 1,152 k-points, 4 steps) to 15 s (6 atoms, 486 k-points, 9 steps) on 16 vCPUs, summing to 54 s.", "r²SCAN single point with band energies (12 atoms, 588 k-points, bands at 149 k-points, spin-polarised): 8 s on 16 vCPUs (AMD EPYC).", "Together these used 65 vCPU-minutes."]}}